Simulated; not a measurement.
{"title": "Li dissolved in W₂C", "series": ["Guests in W₂C, between the sites", "Guests in W₂C, on the W site", "Li in conducting carbides, between the sites", "Li in conducting carbides, on a metal's site"], "method": "Plane-wave PAW DFT in our DFT code, in a neutral periodic cell of the ideal crystal, of fixed size, at 0 K, with no zero-point energy or spin–orbit coupling. The learned potential PET-OMat-S 1.0 proposed starting structures, and gives none of the values. r²SCAN relaxed them with quicker settings: a 2×2×2 k-mesh, a smearing of 0.2 eV, coarser grids, larger cores for a host's late metals, and plane waves that fade out around 390 eV. r²SCAN's energies are single points at those structures, on a 6×6×6 mesh (interpolated from a coarser one) with that cutoff at 390 eV and a search for lower electronic and magnetic states, and are extrapolated from a smearing of 0.1 eV to none. PBEsol, RPBE and optB86b-vdW gave single points on the coarse mesh, with spin only where r²SCAN has moments and with those structures stretched to each one's own lattice, and take r²SCAN's correction for the mesh.", "definitions": "A solution energy is that of putting one guest atom in the crystal, and is positive where that costs energy. The guest comes from body-centred cubic Li. A removed host atom goes to a reservoir at either of two limits. Each is where the host meets that pure element (body-centred cubic W; diamond) or, if that comes first, where the other element's vacancies cost nothing. Each method has its own limits, which are named as in r²SCAN. These are outer bounds, which ignore antisites, the host's other compounds and any that the guest would form. A relaxation volume is by how much the defect would swell the crystal at a fixed shape (which the bulk modulus also assumes), from the cell's pressure. The strain energy is roughly what that swelling would take off the solution energy, and hasn't been taken off. A route's highest saddle includes the making of any vacancy, and so is its activation energy in equilibrium, along its easiest direction. Routes and sites that aren't listed aren't compared, and may be lower.", "known_errors": "These solution energies haven't been checked against measurements. Interstitials' barriers in compounds haven't been checked against measurements. In compounds, activation energies were on average 51% off the measured ones, and 9 of 10 were too high. That misses our mark for the values. In tests, a final mesh 1.6 times as dense moved 9 solution energies by 0.03 eV on average (0.9% of their size, and 0.06 eV at most). Cells of twice the size moved 15 solution energies by 0.05 eV on average (1.4% of their size, and 0.19 eV at most). VASP in our DFT code's place moved 9 solution energies by 0.01 eV on average (0.3% of their size, and 0.03 eV at most).", "host": {"name": "W₂C", "structure": "ε-Fe₂N type, a hexagonal metal with half its octahedral holes filled", "space_group": "P-31m (162)", "r²SCAN lattice constants, Å": [5.226, 5.226, 4.745], "r²SCAN bulk modulus, GPa": 352, "supercell": "108 sites, at least 11.48 Å from their images", "formation energy, eV per atom": {"r²SCAN": -0.03, "PBEsol": -0.08, "RPBE": -0.05, "optB86b-vdW": -0.07}, "r²SCAN mean Bader charges, e": {"W": 0.89, "C": -1.78}, "r²SCAN chemical potentials, in eV from the pure elements'": {"W-rich": {"W": 0.0, "C": -0.08}, "C-rich": {"W": -0.04, "C": 0.0}}}, "sites": {"on the W site": {"solution energy, eV": {"against pure W": {"r²SCAN": -0.26, "PBEsol": 0.1, "RPBE": -0.13, "optB86b-vdW": -0.02}, "W-rich": {"r²SCAN": -0.26, "PBEsol": 0.08, "RPBE": -0.16, "optB86b-vdW": -0.04}, "C-rich": {"r²SCAN": -0.3, "PBEsol": -0.03, "RPBE": -0.21, "optB86b-vdW": -0.12}}, "agreement": "r²SCAN, PBEsol, RPBE and optB86b-vdW put its value against pure W from -0.26 to 0.10 eV, a spread of 138% of r²SCAN's value, and differ on its sign.", "in r²SCAN": {"guest's nearest atoms' distances, Å": {"C": [2.08, 2.09, 2.09]}, "guest's Bader charge, e": 0.86, "guest's Bader volume, Å³": 2.9, "guest's moment, μB": 0.0, "relaxation volume, Å³": -1.8, "those distances in the perfect crystal, Å": {"C": [2.1, 2.12, 2.12]}, "guest's distance from the site, Å": 0.06, "largest move of a host atom, Å": 0.11, "strain energy of the fixed cell, eV": 0.0, "atoms around the guest (x y z from it, Å)": "C -0.89 -1.53 1.09; C 1.71 -0.07 -1.20; C -0.91 1.45 -1.20; W 0.80 -1.54 2.30; W -1.73 -0.08 2.30; W 0.84 1.45 -2.37; W 2.60 1.42 -0.03; W -0.07 2.96 -0.03; W 0.88 1.53 2.40; W 0.92 -1.52 -2.45; W -1.78 0.03 -2.45; W 2.62 -1.56 -0.05; W -2.66 1.49 -0.05; W -0.02 -3.10 0.02; W -2.67 -1.57 0.02"}}, "added, as an interstitial": {"solution energy, eV": {"r²SCAN": 2.76, "PBEsol": 2.72, "RPBE": 2.79, "optB86b-vdW": 2.62}, "agreement": "r²SCAN, PBEsol, RPBE and optB86b-vdW put it from 2.62 to 2.79 eV, a spread of 6% of r²SCAN's value.", "in r²SCAN": {"form": "The guest lies off the sites, 2.11 Å from the nearest.", "guest's nearest atoms' distances, Å": {"C": [2.16, 2.17], "W": [2.37, 2.37, 2.37, 2.37, 2.37, 2.37]}, "guest's Bader charge, e": 0.76, "guest's Bader volume, Å³": 2.3, "guest's moment, μB": 0.0, "relaxation volume, Å³": 6.6, "atoms around the guest (x y z from it, Å)": "C 0.00 0.00 -2.16; C 0.00 0.00 2.17; W -0.98 1.70 -1.32; W -0.98 -1.70 -1.32; W 0.98 -1.70 1.32; W 1.97 0.00 -1.32; W -1.97 0.00 1.32; W 0.98 1.70 1.32; C -2.61 -1.51 0.00; C 0.00 -3.02 0.00; C -2.61 1.51 0.00; C 0.00 3.02 0.00; C 2.61 -1.51 0.00; C 2.61 1.51 0.00", "strain energy of the fixed cell, eV": 0.04}}}, "compared": {"W-rich": {"lowest of these sites": {"r²SCAN": "W site", "PBEsol": "W site", "RPBE": "W site", "optB86b-vdW": "W site"}, "each route's highest saddle over the guest on its lowest site, eV": {"as an interstitial": {"r²SCAN": 4.77, "PBEsol": 4.49, "RPBE": 4.66, "optB86b-vdW": 4.45}, "by W vacancies": {"r²SCAN": 4.44, "PBEsol": 4.87, "RPBE": 4.35, "optB86b-vdW": 4.61}}, "lowest of these routes": {"r²SCAN": "by W vacancies", "PBEsol": "as an interstitial", "RPBE": "by W vacancies", "optB86b-vdW": "as an interstitial"}}, "C-rich": {"lowest of these sites": {"r²SCAN": "W site", "PBEsol": "W site", "RPBE": "W site", "optB86b-vdW": "W site"}, "each route's highest saddle over the guest on its lowest site, eV": {"as an interstitial": {"r²SCAN": 4.81, "PBEsol": 4.6, "RPBE": 4.72, "optB86b-vdW": 4.53}, "by W vacancies": {"r²SCAN": 4.4, "PBEsol": 4.76, "RPBE": 4.3, "optB86b-vdW": 4.53}}, "lowest of these routes": {"r²SCAN": "by W vacancies", "PBEsol": "as an interstitial", "RPBE": "by W vacancies", "optB86b-vdW": "by W vacancies"}}}, "run_times": ["r²SCAN relaxation of the perfect supercell, in our DFT code (108 atoms): 67 s on 16 vCPUs (AMD EPYC).", "r²SCAN single points at the full cutoff, on the fine mesh with a search for lower electronic states, and on the coarse mesh, in our DFT code, 5 runs (108 to 109 atoms): 390 to 873 s each on 32 vCPUs (AMD EPYC, AMD EPYC 9755, Intel Xeon).", "single points in PBEsol, RPBE, optB86b-vdW, in our DFT code, 3 runs (108 to 109 atoms): 132 to 410 s each on 8 vCPUs (AMD EPYC).", "relaxations of a reference crystal or molecule in each functional, in our DFT code, 8 runs (1 to 9 atoms): 4 to 70 s each on 8 vCPUs (AMD EPYC).", "a search for single sites' forms with the learned potential PET-OMat-S 1.0, which only proposes structures (108 atoms): 96 s on 4 vCPUs (AMD EPYC).", "r²SCAN relaxations of one site, in our DFT code (108 atoms): 259 s on 8 vCPUs (Intel Xeon).", "a search for forms and paths with the learned potential PET-OMat-S 1.0, which only proposes structures (109 atoms): 1,592 s on 8 vCPUs (AMD EPYC).", "a stretch of the search for the lowest path, which is many r²SCAN relaxations and elastic bands, in our DFT code, 3 runs (109 atoms): 2 to 3,086 s each on 16 vCPUs (AMD EPYC, Intel Xeon)."]}